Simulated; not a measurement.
{"formula": "PbSbF7", "space_group": "P-1", "property": "relaxed structure and formation energy", "method": {"name": "r²SCAN+rVV10", "program": "dft", "known_error": "On crystals of molecules or chains in our tests, it missed measured formation enthalpies by 0.07 eV per atom and volumes by 3% on average; but in 131 F-rich crystals, r²SCAN+rVV10, mostly without a U, made every volume smaller than the measured one, by 6% on average. Its competing phases and elements may have used any of our builds. Put on one zero, their energies agreed within 0.13 meV per atom in nine of ten, but about one magnetic run in fifty ended in another state."}, "notes": ["A learned potential took the relaxation's first steps, and DFT finished it. No distortion of lower symmetry was looked for, except any that an order of spins or orbitals brings, so the crystal may be unstable against one.", "The values with spin–orbit coupling rest on a further run, with no atom moved. All the others leave it out. In our tests on four compounds of Pb, formation energies lay 0.12 eV per atom below measured enthalpies on average without the coupling, and 0.03 below with it.", "The hull is built from a list of measured and predicted phases of these elements, in the same method. Most of those were relaxed by a learned potential and then loosely by DFT, which in a few left the potential's cell as it was.", "Without spin–orbit coupling, which lowers free atoms of Tl, Pb, Bi and Po, the cohesive energy is too high.", "A label such as F1 counts that element's sites, in the structure's order.", "The formation energy is relative to fcc Pb, rhombohedral Sb and F₂ molecules.", "Our list of phases has no other structure of this formula, so none was compared.", "Without spin–orbit coupling, the gap in r²SCAN+rVV10 of a halide of Tl or Pb is typically about 10% too narrow."], "values": {"formation_energy_eV_per_atom": -2.613, "energy_above_hull_meV_per_atom": 0, "cohesive_energy_eV_per_atom": 3.96, "band_gap_eV": 4.59, "gap_is_direct": false, "least_direct_gap_eV": 4.64, "density_g_per_cm3": 6.31, "volume_Å3_per_atom": 13.5, "magnetic_order": "none", "formation_energy_with_spin_orbit_eV_per_atom": -2.566, "band_gap_with_spin_orbit_eV": 4.52, "least_direct_gap_with_spin_orbit_eV": 4.58, "dimensions_of_bonding": 1, "is_polar": false, "nearest_neighbours_Å": {"Sb–F": 1.88, "Pb–F": 2.28}, "neighbours": {"Pb": "9 F at 2.28 to 3.02 Å [2 more F at 3.13 to 3.22 Å]", "Sb": "6 F (1 at 1.88, 3 at 1.89 and 2 at 1.90 Å) [SbF₆ octahedron]", "F1 and F6": "1 Sb at 1.89 Å", "F2, F5 and F7": "1 Sb at 1.88 to 1.90 Å and 1 Pb at 2.59 to 2.79 Å (Sb–F–Pb 134 to 149°)", "F3": "1 Sb at 1.90 Å and 1 Pb at 2.90 Å (Sb–F–Pb 126°)", "F4": "3 Pb (1 at 2.28, 1 at 2.45 and 1 at 2.56 Å)"}, "shortest_distances_of_other_pairs_Å": {"Pb–Pb": 3.88}, "lowest_mixture_of_other_formulas": [{"formula": "PbSb2F12", "space_group": "Pa-3", "share_of_atoms": 0.833, "formation_energy_eV_per_atom": -2.575, "structure_is_from": "our own calculations"}, {"formula": "PbF2", "space_group": "Pnma", "share_of_atoms": 0.167, "formation_energy_eV_per_atom": -2.591, "structure_is_from": "the Materials Project"}], "energy_above_that_mixture_meV_per_atom": -36}, "structure": {"cell": {"a": 4.682, "b": 7.351, "c": 7.562, "alpha": 106.57, "beta": 102.34, "gamma": 90.37}, "sites": [["Pb", "2i", 0.1668, 0.3529, 0.295], ["Sb", "2i", 0.352, 0.1832, 0.7824], ["F", "2i", 0.049, 0.0551, 0.8398], ["F", "2i", 0.1124, 0.1857, 0.5456], ["F", "2i", 0.2093, 0.4188, 0.8987], ["F", "2i", 0.2809, 0.5641, 0.5916], ["F", "2i", 0.3458, 0.6858, 0.2743], ["F", "2i", 0.4126, 0.8016, 0.976], ["F", "2i", 0.4838, 0.9458, 0.6688]], "relaxed_in": "r²SCAN+rVV10", "before_relaxation": {"source": "a calculated one from the Materials Project", "space_group": "P-1", "cell": {"a": 4.715, "b": 7.383, "c": 7.648, "alpha": 106.45, "beta": 102.31, "gamma": 90.27}, "sites": [["Pb", "2i", 0.1685, 0.3523, 0.2984], ["Sb", "2i", 0.3531, 0.1848, 0.7834], ["F", "2i", 0.0523, 0.0552, 0.8384], ["F", "2i", 0.1176, 0.1866, 0.548], ["F", "2i", 0.2078, 0.4187, 0.8959], ["F", "2i", 0.2805, 0.5656, 0.5907], ["F", "2i", 0.3466, 0.684, 0.272], ["F", "2i", 0.4151, 0.8002, 0.977], ["F", "2i", 0.4874, 0.9488, 0.6717]]}}, "notes_on_the_results": {"notes": ["Through its 9 F, Pb shares edges with 2 Pb, and corners with 2 Pb and 6 Sb. Through its 6 F, Sb shares corners with 6 Pb.", "The strongest bonds, judged by their lengths, form chains, and the shortest contact between those is F–F at 2.75 Å.", "The relaxed crystal is itself among the listed phases, one from the Materials Project, and the Materials Project or the COD lists a sample in its space group.", "No moments survive from a start with parallel spins.", "The band gap is indirect, from Γ to the zone-boundary point k = (0, 0.5, −0.5). The least direct gap lies at the zone-boundary point k = (0, 0.5, −0.5). Here k is in the reciprocal axes of the conventional cell."]}, "run_times": {"relaxation_and_ground_state": ["The learned potential PET-MAD, first guess at the structure, which DFT may not use (18 atoms): 19 s on 4 vCPUs (Intel Xeon).", "r²SCAN+rVV10 single point, 2 runs (18 atoms): 8 s (36 k-points) and 14 s (45 k-points, spin-polarised) on 4 vCPUs.", "r²SCAN+rVV10 relaxation, 2 runs (18 atoms): 3 s (160 k-points, 2 steps) and 5 s (45 k-points, 9 steps) on one H100 GPU.", "r²SCAN+rVV10 single point with band energies (18 atoms, 45 k-points, bands at 153 k-points): 3 s on one H100 GPU.", "r²SCAN+rVV10 single point with band energies, 2 runs (18 atoms, 45 k-points): 7 s (bands at 30 k-points) and 7 s (bands at 15 k-points) on 16 vCPUs (Intel Xeon).", "r²SCAN+rVV10+SOC single point with band energies (18 atoms, 36 k-points, bands at 14 k-points): 39 s on 4 vCPUs (Intel Xeon 6975P-C).", "Together these used 9.1 vCPU-minutes and 11 s of an H100."]}}